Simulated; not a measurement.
{"formula": "C12H12Cl2CuN4O10", "space_group": "P-1", "property": "orbital make-up of the electronic states", "method": {"name": "r²SCAN+rVV10, with Löwdin's projections of the states", "program": "our DFT code", "known_error": "In our tests on 61 crystals, our DFT code and VASP agreed within 0.05 eV on a centre and 1 point on a share nine times in ten, but another choice of orbitals often changes a share by 10 to 60% of itself, and typically moves a centre by 0.1 eV, or by 0.3 for an early metal's d and 0.7 for a metal's p."}, "notes": ["Our DFT code projects the states on free atoms' orbitals, made orthogonal by Löwdin's method, and our own script averages over energy, so counts and shares are approximate.", "A shell's centre is the mean energy of the middle 80% of its filled states, over all its element's atoms, and its marks are the means around their 10% and 90% points. Its count includes its share of the bonds, so a formally empty shell has one too.", "Energies are from the valence-band top, and states are counted down to −12 eV. A shell may have gaps between its marks, so its centre is a mean and needn't be a level. Weight in a distant band can pull a mark far out, and the centre too.", "The shares of the highest filled and the lowest empty state are means over any states that are degenerate with them. Those within 0.3 eV can differ, since a flatter band nearby can outweigh that state.", "The rest of the states lies in shells that aren't named, such as most elements' outer s, or in no orbital, as between the atoms. Most metals' empty p shells aren't projected on, so their neighbours' counts and shares take in part of that weight.", "The remaining notes are on the crystal's structure and ground state.", "Without a U, the gap in r²SCAN+rVV10 of a compound with moments on an open d shell can be several times too narrow.", "r²SCAN+rVV10 can choose the wrong magnetic order, or give one to a crystal that really has none."], "caution": "Some of these results are doubtful; see the notes after them.", "structure": {"cell": {"a": 5.638, "b": 8.895, "c": 9.211, "alpha": 95.35, "beta": 101.72, "gamma": 108.47}, "sites": [["Cu", "1a", 0, 0, 0], ["C", "2i", 0.0153, 0.6778, 0.2901], ["C", "2i", 0.0151, 0.2021, 0.7889], ["C", "2i", 0.1569, 0.5876, 0.2442], ["C", "2i", 0.1555, 0.0926, 0.7548], ["C", "2i", 0.2192, 0.7424, 0.0464], ["C", "2i", 0.2601, 0.6208, 0.1216], ["O", "2i", 0.1842, -0.0027, 0.8446], ["O", "2i", 0.2637, 0.6557, 0.6228], ["O", "2i", 0.3278, 0.3218, 0.4236], ["O", "2i", 0.3631, 0.255, 0.1752], ["O", "2i", 0.4188, 0.0881, 0.3567], ["N", "2i", 0.0844, 0.8284, 0.0914], ["N", "2i", 0.2469, 0.0957, 0.6347], ["H", "2i", 0.0672, 0.3472, 0.6147], ["H", "2i", 0.1845, 0.493, 0.3043], ["H", "2i", 0.2359, 0.175, 0.5632], ["H", "2i", 0.2936, 0.772, 0.9492], ["H", "2i", 0.3482, 0.0217, 0.6179], ["H", "2i", 0.3696, 0.5519, 0.0827], ["Cl", "2i", 0.4646, 0.254, 0.3333]], "relaxed_in": "r²SCAN+rVV10", "starting_structure": "a measured one from the Crystallography Open Database"}, "values": {"filled_shells": {"Cu 3d": {"electrons_per_atom": 9.2, "centre_eV": -2.05, "lower_mark_eV": -4.5, "upper_mark_eV": -0.6}, "C 2p": {"electrons_per_atom": 2.6, "centre_eV": -5.31, "lower_mark_eV": -9.9, "upper_mark_eV": -1.7}, "O 2p": {"electrons_per_atom": 4.7, "centre_eV": -3.6, "lower_mark_eV": -8.1, "upper_mark_eV": -1.1}, "N 2p": {"electrons_per_atom": 3.8, "centre_eV": -5.56, "lower_mark_eV": -10.1, "upper_mark_eV": -1.6}, "H 1s": {"electrons_per_atom": 0.6, "centre_eV": -6.64, "lower_mark_eV": -10.5, "upper_mark_eV": -3.6}, "Cl 3p": {"electrons_per_atom": 1.4, "centre_eV": -8.0, "lower_mark_eV": -8.4, "upper_mark_eV": -6.2}}, "shares_within_0.3_eV_of_the_valence_band_top_percent": {"Cu 3d": 36, "O 2p": 27, "N 2p": 21, "C 2p": 5, "H 1s": 2, "the rest": 9}, "shares_within_0.3_eV_of_the_conduction_band_bottom_percent": {"Cu 3d": 60, "O 2p": 15, "N 2p": 12, "C 2p": 3, "H 1s": 1, "the rest": 8}, "shares_of_the_highest_filled_state_percent": {"Cu 3d": 35, "O 2p": 27, "N 2p": 21, "C 2p": 5, "H 1s": 2, "the rest": 9}, "shares_of_the_lowest_empty_state_percent": {"Cu 3d": 60, "O 2p": 15, "N 2p": 12, "C 2p": 3, "H 1s": 1, "the rest": 8}, "other_spins_edge_below_the_valence_band_top_eV": 0.46, "other_spins_edge_above_the_conduction_band_bottom_eV": 0.48, "top_and_bottom_have_opposite_spins": true}, "ground_state": {"method": "r²SCAN+rVV10", "program": "our DFT code", "energy_above_hull_meV_per_atom": 565, "magnetic_order": "ferromagnetic", "kind_of_order_is_decided_in_this_method": false}, "notes_on_the_results": {"notes": ["What a shell has below the lowest energy that is counted, as in the 2s bands of N, O and F, is left out, so its count can be short. That limit may run through a band here, so the marks and centres of N 2p and H 1s may depend on it.", "The remaining notes are on the crystal's structure and ground state.", "Its volume ends 8% smaller than in the measured structure from which it began. The calculation leaves out thermal and zero-point expansion.", "The magnetic order is undecided, since the lowest states are too close to rank with confidence."]}, "run_times": {"this_property": ["Our DFT code, r²SCAN+rVV10 single point with density of states (41 atoms, 45 k-points, 539-point k-mesh for the density of states, spin-polarised): 2.7 min on 16 vCPUs (AMD EPYC)."]}}